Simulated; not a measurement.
{"formula": "Ca2Fe2N3", "space_group": "C2/m", "property": "magnetic ground state among collinear orders", "method": {"name": "r²SCAN", "program": "dft", "known_error": "On insulators without a U in our tests, it told rightly whether a magnet has a net moment or is an antiferromagnet in 124 of 135, missed measured ordered moments by 0.4 μB on average, and gave an order to 9 of 22 that really have none. Its competing phases and elements may have used any of our builds. Put on one zero, their energies agreed within 0.13 meV per atom in nine of ten, but about one magnetic run in fifty ended in another state."}, "notes": ["The moments are spins alone, and a site's is that within a sphere whose radius is about 0.4 of its atom's shortest bond.", "A label such as N2 counts that element's sites, in the structure's order.", "r²SCAN puts the magnetic metals Cr, Fe and Co too low in energy beside many of their compounds, so this crystal's energy above the hull may be too high."], "caution": "Some of these results are doubtful; see the notes after them.", "values": {"magnetic_order": "antiferromagnetic", "kind_of_order_is_decided_in_this_method": true, "net_moment_μB_per_formula_unit": 0.0, "site_moments_μB": {"Fe": [2.84, -2.84], "N2": [0.05, -0.05]}, "list_of_orders": [{"order": "the ground state's order (spins opposed in half of the Fe–Fe pairs at 2.61 Å, all at 3.81 Å, all at 4.55 Å and none at 7.03 Å)", "energy_meV_per_magnetic_atom": -464}, {"order": "spins opposed in half of the Fe–Fe pairs at 2.61 Å, all at 3.81 Å, all at 4.55 Å and all at 7.03 Å", "energy_meV_per_magnetic_atom": -464}, {"order": "spins opposed in half of the Fe–Fe pairs at 2.61 Å, all at 3.81 Å, none at 4.55 Å and all at 7.03 Å", "energy_meV_per_magnetic_atom": -462}, {"order": "spins opposed in half of the Fe–Fe pairs at 2.61 Å, all at 3.81 Å, none at 4.55 Å and none at 7.03 Å", "energy_meV_per_magnetic_atom": -462}, {"order": "parallel spins", "energy_meV_per_magnetic_atom": 0}]}, "structure": {"cell": {"a": 10.505, "b": 3.36, "c": 5.47, "beta": 106.59}, "sites": [["Ca", "4i", 0.3887, 0, 0.6885], ["Fe", "4i", 0.1531, 0, 0.8897], ["N", "2a", 0, 0, 0], ["N", "4i", 0.2943, 0, 0.2396]], "relaxed_in": "r²SCAN", "starting_structure": "a calculated one, made by putting other elements into a structure from the Materials Project or the Crystallography Open Database and relaxing it with the learned potential PET-OMat"}, "ground_state": {"method": "r²SCAN", "program": "dft", "energy_above_hull_meV_per_atom": 6}, "notes_on_the_results": {"notes": ["By their coarse meshes of k-points, the list's energies can be several meV off.", "Spins are opposed in half of the Fe–Fe pairs at 2.65 Å and in all at 3.36 Å. The spins form (110) layers 1.0 to 2.2 Å apart, two up and two down. The pairs that N bridges at over 140° are Fe–N–Fe at 3.74 Å (180°), all opposed.", "This is the lowest state found from 15 collinear starts. The list's distances and energies, per Fe, are from rougher runs with fewer k-points, on the structure relaxed from parallel spins. With the two compared states relaxed and with the full k-points, this state lies 519 meV per Fe below parallel spins. The list leaves out further states, from −277 up. In the list, the state at 0 is a metal.", "In its magnetic order, a distortion strains the crystal by up to 0.9% and shifts atoms by up to 0.03 Å, which is averaged out in the structure that is given. Before that averaging, Fe has 4 N at 1.87 to 2.06 Å.", "Without a U, the gap in r²SCAN of a compound with moments on an open d shell can be several times too narrow."]}}